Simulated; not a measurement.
{"material": "amorphous SiO₂/largely crystalline HfO₂ with an oxide layer of 75% Ac and 25% Ga", "family": "dipole layers between amorphous silica and largely crystalline hafnia", "design": {"dopant": "Ac", "codopant": "Ga", "share": 25}, "added_cations_1e14_per_cm2": {"Ac": 5.44, "Ga": 1.81}, "method": "Learned potentials made this structure. NEP89 quenched the two films, and PET-MAD relaxed them, and then, with every mass set to 25 u, melted the middle of the stack at 5000 K, held it at 3200 K for 4.5 ps, cooled it to 1400 K in 9 ps and then to 100 K, and relaxed it. r²SCAN at 500 eV (PAW, Γ point, dipole correction) then relaxed it for up to 12 steps, towards 0.12 eV/Å. Atoms tagged 0 stayed where the potentials put them, and those tagged 2 moved as one body. The undoped stacks' and crystalline oxides' values were calculated beforehand in the DFT code, with the same PAW files. A threshold shift is the vacuum step of a blank, which is the same stack with a layer of HfO₂, less this stack's.", "check_against_measurements": "This method missed its check: for six elements, differences between mean shifts were 0.32 V off, where 0.25 was allowed and predicting no change gives 0.44. That supports a large change's direction, and not its size. The other quantities are unchecked. No measured shift was compared for Ac. No measured shift was compared for Ga.", "limits": "There is no silicon channel, gate metal or fixed charge, and the layer was put at the interface by hand. The potentials have no explicit long-range electrostatics. PET-MAD's energies favour large dipoles more than r²SCAN's do, so it probably exaggerates differences between layers. The slab's free faces can set its gap. The melt's height is fixed by an assumed volume for each oxide, which the added thickness mostly repeats.", "note": "This is one small glass. Its step scatters from glass to glass by 0.6 to 1.2 V, depending on the layer, so only the mean of many is a prediction. A state's shares are as the DFT code divides it among the atoms, and another division would give other shares.", "zero_of_the_shifts": "The blank only adds HfO₂ to HfO₂, which should shift nothing, yet its vacuum step lies 0.26 ± 0.05 V from that of the stack with no layer, for an unknown cause. So the zero of these shifts is unsure by about that much, and those from the blank were mostly more negative than the measured ones.", "threshold_shift_of_all_cells_V": {"mean": -0.491, "standard_error": 0.072, "cells": 126, "mean_from_the_stack_with_no_layer": -0.238}, "r2SCAN": {"vacuum_step_hafnia_less_silica_eV": -1.19, "slab_gap_eV": 3.783, "highest_filled_state_shares": {"O": 0.95, "Si": 0.0, "Hf": 0.02, "Ac": 0.03, "Ga": 0.0}, "lowest_empty_state_shares": {"O": 0.44, "Si": 0.0, "Hf": 0.55, "Ac": 0.0, "Ga": 0.0}, "threshold_shift_V": -0.403, "largest_force_left_eV_per_angstrom": 0.564, "dopants": {"Ac": {"effective_coordination_number": 5.92, "oxygen_bond_angstrom": 2.522, "share_of_its_oxygens_on_Si": 0.39, "share_of_its_oxygens_on_Hf": 0.64}, "Ga": {"effective_coordination_number": 4.18, "oxygen_bond_angstrom": 1.891, "share_of_its_oxygens_on_Si": 0.43, "share_of_its_oxygens_on_Hf": 0.57}}, "Si_O_Si_bridges": 40, "oxygens_on_one_Si": 16, "O_O_bonds": 0}, "structure_from_the_learned_potentials": {"cell_angstrom": [10.5, 10.5, 29.0], "elements": "O O O Si O O Si O O Si Si Si O O Si Si O Si O Si O Si Si Si O O Si O Si O O O Si Si O O Si O O Si O O Si O O O O O O O O O O Si O Si Si O O Si O O O O O O O O Si O O O O O O O Hf Hf Hf Hf Hf Hf O Hf O Hf O O O O Hf O Hf O O O Hf O O Hf O O O O O O Hf Hf O O O O Hf Hf O O O O O O O O O O Hf O O O O O Hf Hf Hf Hf O Hf O Hf O O O O O Hf O Ac O O Ga O O Ac Ac O O O Ac Ac Ac Ga O O O O", "tags": "10010000100000111011110111110010001010000100001011110011000110000111010121122221211111121222112222112211111121212121211121222121221122221212122111111111111111111111", "positions_angstrom": [[8.386, 9.845, 14.428], [1.394, 6.51, 7.306], [8.62, 4.161, 5.049], [0.535, 6.443, 10.845], [8.257, 10.079, 8.588], [5.277, 7.773, 5.52], [3.845, 8.242, 6.088], [9.301, 0.424, 6.487], [4.068, 4.537, 11.78], [4.896, 7.31, 8.799], [1.675, 0.043, 8.674], [8.517, 4.153, 8.176], [9.757, 8.275, 7.22], [2.667, 0.768, 7.637], [7.611, 0.667, 9.701], [8.137, 1.99, 12.272], [6.772, 1.413, 12.784], [6.628, 7.547, 6.374], [4.417, 5.997, 9.595], [3.378, 1.19, 10.932], [4.079, 2.175, 9.827], [1.216, 8.344, 17.036], [4.367, 3.67, 6.091], [5.492, 9.376, 11.144], [8.643, 1.268, 10.865], [10.065, 5.21, 11.261], [8.476, 4.926, 11.169], [9.798, 0.924, 16.029], [2.022, 5.938, 5.923], [6.277, 7.185, 7.941], [9.183, 1.755, 13.579], [3.202, 4.806, 5.957], [3.911, 0.792, 6.626], [8.727, 9.536, 7.138], [6.624, 1.944, 9.327], [3.847, 7.892, 7.692], [9.577, 0.432, 14.49], [3.892, 2.138, 5.668], [4.679, 3.568, 7.681], [0.535, 7.675, 8.026], [0.061, 2.708, 6.217], [8.131, 3.621, 12.088], [7.195, 4.681, 5.719], [7.486, 8.92, 6.306], [1.434, 8.998, 8.27], [0.747, 5.16, 5.206], [4.615, 6.589, 17.782], [3.81, 9.864, 5.846], [10.495, 7.112, 9.457], [6.892, 10.01, 10.608], [2.009, 5.848, 10.614], [2.807, 1.984, 12.214], [7.202, 4.192, 7.257], [10.064, 4.243, 5.868], [7.609, 6.163, 11.711], [3.587, 5.855, 11.006], [5.148, 2.332, 8.609], [7.341, 6.294, 5.658], [0.371, 0.977, 8.473], [3.639, 6.314, 16.523], [2.234, 0.274, 10.178], [2.702, 7.331, 5.334], [9.688, 4.899, 7.319], [8.979, 2.593, 8.293], [5.714, 4.137, 5.241], [3.841, 7.046, 12.083], [0.418, 7.558, 12.016], [8.146, 4.717, 9.608], [9.943, 1.676, 7.341], [5.989, 8.68, 12.523], [5.21, 1.019, 7.622], [4.45, 0.066, 11.477], [9.948, 0.848, 23.951], [9.64, 9.967, 20.175], [7.874, 6.673, 17.121], [1.199, 3.241, 21.936], [2.952, 4.658, 22.417], [1.199, 1.996, 23.523], [8.205, 7.24, 23.527], [9.712, 5.983, 17.812], [6.451, 4.659, 22.416], [8.084, 3.228, 19.866], [3.236, 10.003, 14.021], [8.091, 8.555, 19.769], [6.593, 7.122, 19.388], [7.927, 8.332, 15.976], [9.544, 7.106, 19.555], [8.21, 8.49, 21.944], [7.894, 7.218, 14.279], [1.201, 5.769, 22.136], [9.952, 9.904, 22.429], [1.202, 8.49, 21.943], [2.979, 0.366, 18.007], [1.139, 1.07, 18.417], [9.955, 8.537, 23.906], [2.95, 8.539, 23.9], [8.2, 1.993, 23.522], [2.949, 3.291, 23.892], [4.515, 3.552, 14.224], [6.388, 5.511, 18.099], [9.95, 3.289, 23.897], [4.7, 0.52, 22.133], [1.08, 5.834, 18.674], [3.068, 4.747, 16.473], [5.12, 3.832, 18.075], [10.298, 7.7, 16.58], [4.862, 8.106, 19.783], [2.011, 0.694, 14.889], [4.702, 5.773, 22.128], [3.548, 1.319, 16.319], [6.448, 3.29, 23.887], [3.491, 1.736, 19.297], [2.948, 9.907, 22.426], [4.863, 3.201, 16.131], [2.955, 6.096, 23.945], [6.314, 4.696, 16.013], [8.202, 0.517, 22.137], [9.864, 4.235, 20.331], [8.438, 9.353, 17.87], [3.083, 7.332, 20.241], [2.95, 0.85, 23.948], [6.166, 8.955, 15.902], [1.198, 0.518, 22.138], [4.698, 3.246, 21.933], [6.45, 9.908, 22.425], [10.48, 4.595, 16.383], [6.452, 6.096, 23.944], [4.108, 9.411, 18.573], [8.206, 3.241, 21.935], [8.203, 5.77, 22.133], [9.833, 0.272, 18.331], [4.885, 3.025, 19.903], [4.699, 1.996, 23.517], [4.703, 7.243, 23.523], [9.951, 6.094, 23.949], [9.952, 4.656, 22.421], [6.481, 4.567, 20.166], [1.202, 7.241, 23.528], [6.339, 1.907, 15.955], [6.453, 8.538, 23.897], [8.976, 2.006, 18.446], [4.701, 8.495, 21.941], [6.448, 0.85, 23.946], [1.185, 7.267, 20.048], [6.38, 9.485, 20.341], [8.486, 8.347, 12.331], [4.22, 6.724, 15.066], [1.208, 8.727, 18.613], [3.036, 3.626, 13.083], [4.989, 8.457, 9.932], [0.444, 10.284, 13.921], [1.386, 3.414, 19.355], [2.284, 7.693, 13.68], [8.246, 4.472, 18.159], [1.665, 9.798, 16.418], [6.547, 1.965, 19.947], [8.413, 3.046, 16.098], [5.85, 5.825, 13.619], [5.59, 0.109, 14.352], [1.522, 4.371, 15.381], [2.317, 7.289, 16.511], [1.756, 2.667, 14.682], [3.191, 4.345, 20.349], [1.984, 5.136, 13.761]]}, "structure_after_r2SCAN": {"cell_angstrom": [10.5, 10.5, 29.0], "elements": "O O O Si O O Si O O Si Si Si O O Si Si O Si O Si O Si Si Si O O Si O Si O O O Si Si O O Si O O Si O O Si O O O O O O O O O O Si O Si Si O O Si O O O O O O O O Si O O O O O O O Hf Hf Hf Hf Hf Hf O Hf O Hf O O O O Hf O Hf O O O Hf O O Hf O O O O O O Hf Hf O O O O Hf Hf O O O O O O O O O O Hf O O O O O Hf Hf Hf Hf O Hf O Hf O O O O O Hf O Ac O O Ga O O Ac Ac O O O Ac Ac Ac Ga O O O O", "tags": "10010000100000111011110111110010001010000100001011110011000110000111010121122221211111121222112222112211111121212121211121222121221122221212122111111111111111111111", "positions_angstrom": [[8.575, 9.999, 14.242], [1.394, 6.51, 7.306], [8.62, 4.161, 5.049], [0.545, 6.545, 10.754], [8.257, 10.079, 8.588], [5.277, 7.773, 5.52], [3.845, 8.242, 6.088], [9.301, 0.424, 6.487], [3.378, 4.251, 11.329], [4.896, 7.31, 8.799], [1.675, 0.043, 8.674], [8.517, 4.153, 8.176], [9.757, 8.275, 7.22], [2.667, 0.768, 7.637], [7.612, 0.721, 9.661], [8.126, 2.123, 12.17], [6.757, 1.539, 12.66], [6.628, 7.547, 6.374], [4.49, 5.922, 9.503], [3.395, 1.142, 10.933], [4.082, 2.118, 9.82], [1.306, 8.698, 16.692], [4.367, 3.67, 6.091], [5.541, 9.373, 11.118], [8.655, 1.334, 10.797], [10.229, 5.191, 11.149], [8.605, 5.036, 11.107], [9.869, 1.177, 15.813], [2.022, 5.938, 5.923], [6.277, 7.185, 7.941], [9.236, 1.942, 13.406], [3.202, 4.806, 5.957], [3.911, 0.792, 6.626], [8.727, 9.536, 7.138], [6.635, 2.002, 9.286], [3.847, 7.892, 7.692], [9.718, 0.64, 14.297], [3.892, 2.138, 5.668], [4.679, 3.568, 7.681], [0.535, 7.675, 8.026], [0.061, 2.708, 6.217], [8.148, 3.765, 12.024], [7.195, 4.681, 5.719], [7.486, 8.92, 6.306], [1.434, 8.998, 8.27], [0.747, 5.16, 5.206], [4.678, 6.887, 17.592], [3.81, 9.864, 5.846], [10.352, 7.165, 9.407], [6.884, 10.064, 10.537], [2.07, 6.311, 10.323], [2.845, 1.814, 12.318], [7.202, 4.192, 7.257], [10.064, 4.243, 5.868], [7.83, 6.349, 11.558], [3.53, 5.765, 10.833], [5.148, 2.332, 8.609], [7.341, 6.294, 5.658], [0.371, 0.977, 8.473], [3.683, 6.574, 16.352], [2.212, 0.268, 10.185], [2.702, 7.331, 5.334], [9.688, 4.899, 7.319], [8.979, 2.593, 8.293], [5.714, 4.137, 5.241], [4.048, 6.726, 12.024], [0.427, 7.651, 11.915], [8.173, 4.747, 9.584], [9.943, 1.676, 7.341], [6.079, 8.697, 12.477], [5.21, 1.019, 7.622], [4.471, 0.025, 11.398], [10.063, 1.302, 23.566], [9.796, 10.343, 19.861], [8.147, 6.877, 17.052], [1.314, 3.696, 21.55], [3.067, 5.113, 22.031], [1.314, 2.45, 23.138], [8.32, 7.695, 23.141], [9.796, 6.076, 17.967], [6.566, 5.114, 22.03], [8.136, 3.463, 19.513], [3.483, 10.024, 13.848], [8.202, 8.941, 19.409], [6.716, 7.486, 19.104], [8.311, 8.408, 15.742], [9.71, 7.538, 19.409], [8.325, 8.944, 21.558], [8.317, 7.309, 14.082], [1.316, 6.223, 21.75], [10.067, 10.359, 22.044], [1.318, 8.945, 21.558], [3.083, 0.701, 17.486], [1.305, 1.447, 18.002], [10.07, 8.991, 23.52], [3.065, 8.993, 23.514], [8.315, 2.448, 23.136], [3.064, 3.746, 23.506], [4.554, 3.962, 13.937], [6.49, 5.851, 17.82], [10.064, 3.744, 23.511], [4.815, 0.975, 21.747], [1.273, 6.259, 18.478], [3.117, 4.998, 16.372], [5.26, 4.162, 17.724], [10.416, 7.994, 16.333], [4.99, 8.526, 19.362], [2.282, 0.96, 14.246], [4.817, 6.227, 21.743], [3.742, 1.586, 15.794], [6.563, 3.744, 23.502], [3.637, 2.11, 18.768], [3.064, 10.361, 22.04], [5.021, 3.5, 15.8], [3.07, 6.55, 23.559], [6.477, 4.997, 15.705], [8.318, 0.971, 21.752], [9.89, 4.808, 19.763], [8.582, 9.686, 17.558], [3.229, 7.84, 19.943], [3.065, 1.305, 23.562], [6.453, 8.796, 15.689], [1.313, 0.973, 21.753], [4.813, 3.701, 21.547], [6.565, 10.362, 22.039], [10.642, 4.741, 16.481], [6.567, 6.551, 23.558], [4.258, 9.796, 18.092], [8.321, 3.696, 21.55], [8.318, 6.224, 21.747], [10.031, 0.574, 17.977], [4.944, 3.388, 19.527], [4.814, 2.451, 23.132], [4.818, 7.697, 23.137], [10.066, 6.549, 23.563], [10.067, 5.11, 22.035], [6.562, 4.922, 19.833], [1.317, 7.696, 23.142], [6.493, 2.215, 15.695], [6.568, 8.993, 23.511], [9.206, 2.296, 18.258], [4.816, 8.949, 21.555], [6.563, 1.304, 23.56], [1.331, 7.781, 19.698], [6.498, 9.896, 19.96], [8.674, 8.581, 12.11], [4.284, 6.888, 14.9], [1.315, 9.2, 18.25], [2.92, 3.859, 13.052], [4.993, 8.426, 9.944], [0.568, 10.57, 13.621], [1.521, 3.744, 18.925], [2.437, 7.83, 13.463], [8.199, 4.618, 17.841], [1.782, 10.108, 15.999], [6.59, 2.289, 19.659], [8.572, 3.385, 15.764], [6.086, 6.192, 13.505], [5.797, 0.141, 14.413], [1.566, 4.649, 15.313], [2.406, 7.589, 16.289], [1.826, 2.988, 14.464], [3.317, 4.718, 19.979], [1.882, 5.43, 13.694]]}, "run_times": ["melt and quench of 2 cells with the learned potential PET-MAD, 64 runs (164 atoms): 3,773 to 7,438 s each on 4 vCPUs (AMD EPYC).", "r²SCAN relaxation, 128 runs (164 atoms): 340 to 8,489 s each on 16 vCPUs (AMD EPYC, Intel Xeon).", "HSE06 single point, 4 runs (164 atoms): 819 to 1,460 s each on 16 vCPUs (AMD EPYC)."]}